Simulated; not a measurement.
{"formula": "Ba3MgTiWO9", "space_group": "P6_3mc", "property": "Bader charges", "method": {"name": "r²SCAN, with Bader's analysis of the density", "program": "our DFT code", "known_error": "In our tests on over 100 crystals, our DFT code's and VASP's mean charges of an element differed by 0.01 e in the median, and by about 0.3 e at most, in perchlorates, where our DFT code's match a calculation with all the electrons."}, "notes": ["A Bader charge is not an oxidation state: in a salt it's usually smaller, and in an alloy it also counts how the atoms share the space.", "Our own script averages the atoms' charges, and gives any maximum of the density on a bond between two like atoms of a non-metal or metalloid to those atoms.", "The values leave out spin–orbit coupling.", "The remaining notes are on the crystal's structure and ground state.", "In a wide-gap oxide of Ti, V, Nb, Ta, Mo or W, the gap in r²SCAN is typically 0 to 15% below the measured edge of absorption, by our tests."], "structure": {"cell": {"a": 5.801, "c": 14.18}, "sites": [["Ba", "2a", 0, 0, 0], ["Ba", "2b", "1/3", "2/3", 0.146], ["Ba", "2b", "1/3", "2/3", 0.8379], ["Mg", "2a", 0, 0, 0.243], ["Ti", "2b", "1/3", "2/3", 0.6019], ["W", "2b", "1/3", "2/3", 0.4003], ["O", "6c", 0.1711, 0.8289, 0.6611], ["O", "6c", 0.1737, 0.8263, 0.331], ["O", "6c", 0.4825, 0.5175, 0.4907]], "relaxed_in": "r²SCAN", "starting_structure": "a calculated one from the Materials Project"}, "values": {"mean_charges_e": {"Ba": 1.61, "Mg": 1.77, "Ti": 2.24, "W": 3.07, "O": -1.32}, "mean_basin_volumes_Å3": {"Ba": 22.0, "Mg": 4.7, "Ti": 6.9, "W": 8.4, "O": 13.4}}, "ground_state": {"method": "r²SCAN", "program": "our DFT code", "energy_above_hull_meV_per_atom": 10, "magnetic_order": "none"}, "run_times": {"this_property": ["Our DFT code, r²SCAN single point with Bader charges (30 atoms, 147 k-points): 19 s on 16 vCPUs (AMD EPYC)."]}}